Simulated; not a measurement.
{"formula": "SrYF5", "space_group": "C2/c", "property": "point defect", "of": {"defect": "Zr on Y's site"}, "method": {"name": "r²SCAN supercell at one k-point, searched from several starting structures in PBEsol, corrected for its size, and set against HSE06's band edges", "program": "VASP 6.6.1, with our DFT code for the band edges and the permittivity, and pydefect 0.10.1 for the correction"}, "notes": ["Charges from +1 to −1 were calculated, in a supercell of 56 atoms whose images lie 9.8 Å apart. There, at one mean-value k-point, away from Γ, VASP relaxed eleven defect structures with PBEsol, and then, with r²SCAN, the best at each charge that the defect held. A relaxation stops, often at its first step in the second functional, once it is predicted to gain under 4 meV more in the first or 8 meV in the second, and that gain is counted. One that runs out of steps may have up to 50 meV left. The size correction (after Kumagai and Oba) uses a static permittivity of 8 to 32 by axis.", "Where Zr has a partly filled d or f shell, its levels are less sure, since r²SCAN misplaces such a shell.", "The remaining notes are on the crystal's structure and ground state.", "The gap of a halide in r²SCAN is typically 25 to 35% too narrow, by our tests."], "caution": "Some of these results are doubtful; see the notes after them.", "structure": {"cell": {"a": 4.289, "b": 15.66, "c": 5.673, "beta": 93.2}, "sites": [["Sr", "4e", 0, 0.1766, 0.25], ["Y", "4e", 0, 0.4239, 0.25], ["F", "4e", 0, 0.8757, 0.25], ["F", "8f", 0.0081, 0.3106, 0.0007], ["F", "8f", 0.2354, 0.4617, 0.6028]], "relaxed_in": "r²SCAN", "starting_structure": "a calculated one, made by putting other elements into a structure from the Materials Project or the Crystallography Open Database and relaxing it with the learned potential PET-OMat"}, "values": {"host_band_gap_eV": 9.48, "stable_charges": [1, 0, -1], "transition_levels": [{"charges": "+1/0", "above_valence_band_eV": 7.08, "below_conduction_band_eV": 2.4}, {"charges": "0/-1", "above_valence_band_eV": 9.07, "below_conduction_band_eV": 0.41}], "formation_energy_with_fermi_level_at_valence_band_top_eV": {"+1": -6.78, "0": 0.3, "-1": 9.37}, "formation_energy_with_fermi_level_in_mid_gap_eV": -2.04, "growth_for_these_energies": {"favours_the_defect": "most", "chemical_potentials_from_elements_at_0_K_eV": {"Zr": 0.0, "Y": -2.59}, "in_equilibrium_with": ["the phases into which the crystal would decompose, in its place", "elemental Zr", "solid YF₃ from the Materials Project", "solid Sr₄Y₃F₁₇ (structure by analogy)", "solid Sr₅Zr₃F₂₂ from the Materials Project"]}, "unpaired_electrons": {"+1": 0, "0": 1, "-1": 0}, "capture_of_a_carrier": {"charge_before": 0, "captures": "hole", "zero_phonon_line_eV": 7.08, "relaxation_energy_eV": 1.61, "mean_phonon_energy_meV": 52, "huang_rhys_factor": 31.2, "classical_barrier_to_nonradiative_capture_eV": 4.65, "emission_peak_if_radiative_eV": 5.47, "emission_width_at_300_K_eV": 0.78}}, "ground_state": {"method": "r²SCAN", "program": "our DFT code", "energy_above_hull_meV_per_atom": 16, "magnetic_order": "none"}, "notes_on_the_results": {"notes": ["Aligned by the mean electrostatic potential, HSE06's valence-band top lies 1.06 eV below r²SCAN's, and its conduction-band bottom 0.38 eV above r²SCAN's, whose gap is 8.04 eV with the supercell's settings. Unless it is said below, a deep level stays put while those edges move, so its depth changes by that edge's shift.", "At a charge of +1, it has 8 F at 2.10 to 2.14 Å, where Y had 8 F at 2.24 to 2.27 Å. At a charge of 0, with one unpaired electron and 92% of the atoms' spin on one Zr, it has 8 F at 2.20 to 2.23 Å, where Y had 8 F at 2.24 to 2.27 Å. At a charge of −1, it has 8 F at 2.25 to 2.32 Å, where Y had 8 F at 2.24 to 2.27 Å.", "These energies put the crystal 16 meV per atom above its competing phases of other formulas, which is within the functional's error, so it is taken as level with them, which narrows the chemical potentials' range or fixes them.", "At a charge of 0 the defect can capture a hole from the valence-band top, which frees 7.08 eV. The atoms then move, by 2.7 amu^½ Å in mass-weighted distance, and give 1.61 eV to phonons, so the emission peaks at 5.47 eV. Of that relaxation, 0.73 eV is the correction for the cell's size, mostly for the ions' polarisation beyond it. The motion and its forces are only those within the cell. By the forces that set off that motion, the phonons' mean energy is 52 meV, and so the Huang–Rhys factor is 31. That makes the band 0.68 eV wide at half its height in the cold, and 0.78 eV at 300 K. The two states' parabolas cross 4.6 eV up, which is the classical barrier to capture without light. Any error in HSE06's gap passes into these energies. Stiff modes rule the phonons' mean energy, so the Huang–Rhys factor is a lower bound. This isn't the light of a transition within Zr's own d or f shells, which wasn't calculated. The hole is taken from its band's edge, though by this method it first traps itself in this crystal, by 1.85 eV, which would lower the zero-phonon line by as much. In our tests in GaN, this method's emission peaks were 0.15 to 0.9 eV too low.", "F₂ is taken as no richer than at 1000 K and 1 bar, and all else is at 0 K. With the Fermi level less than 6.78 eV above the valence-band top, or less than 0.11 eV below the conduction-band bottom, its energy is below zero, so it would form until it had pushed the Fermi level back.", "By this method, the last electron at a charge of −1 is bound hardly more deeply, if at all, than one that traps itself in the perfect crystal, which gains 1.15 eV with its self-interaction avoided. So it may belong or pass to the host, and that charge may not be stable. Each charge's spin was chosen at a k-point that splits degenerate levels, and in PBEsol unless another came close there, so a higher one may be the true one. Only the nearest neighbours are listed, so longer bonds may be left out. HSE06 often makes so wide a gap too narrow, by a few tenths of an eV or, in the widest, by over 2 eV, so levels may lie further from one edge or both than is given, and one just inside the true gap may be missed. The edges' error also passes into the formation energies of charged states, and of those with a shallow or localised carrier."], "on_the_method": {"known_error": "Twenty donors' levels were 0.15 eV from measured ones on average, but the seven deeper than 0.1 eV were 0.4 off and the worst 1.4; formation energies were 0.5 eV off for Schottky and Frenkel pairs, nearly all in halides, and a like calculation of neutral oxygen vacancies was 0.8 eV off."}}, "run_times": {"this_property": ["Our DFT code, r²SCAN single point (14 atoms, 48 k-points): 7 s on 4 vCPUs (AMD EPYC).", "Our DFT code, HSE06 single point with band energies (14 atoms, 36 k-points, bands at 3 k-points): 39 s on 16 vCPUs (AMD EPYC).", "Our DFT code, r²SCAN single point with band energies (14 atoms, 108 k-points, bands at 4 k-points): 11 s on 4 vCPUs (AMD EPYC).", "Our DFT code, r²SCAN DFPT Γ-point phonons, permittivity and Born charges with their ground state (14 atoms, 48 k-points, further k-points of its own for the field's response): 29 s on 16 vCPUs (AMD EPYC).", "pydefect, finite-size charge corrections, 12 runs: 2 s each on 4 vCPUs, summing to 24 s.", "Its runs, timed or not, include those on the perfect crystal, and any on an element, but not those behind its hull of competing phases."]}}